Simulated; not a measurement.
{"formula": "RbKFeO3", "space_group": "P-1", "property": "magnetic ordering temperature, exchange couplings and magnons", "method": {"name": "r²SCAN linear response, with a classical Monte Carlo", "program": "The DFT code and UppASD 6.0.2"}, "notes": ["These values belong to the calculated collinear order, which may well not be the real one, and another order would have others.", "The spins are turned slightly, with all the electrons free to relax, and the energy is mapped on E = −Σ J e·e over pairs of unit vectors, so a positive J favours parallel spins.", "The magnons are from linear spin-wave theory without anisotropy.", "The response leaves out the U with which the crystal was relaxed.", "The Curie–Weiss temperature is much rougher than an ordering temperature, and can have the wrong sign where couplings compete.", "A coupling's neighbours are the number of such pairs that an atom of its first site has, on average.", "With the same couplings, quantum spins S would have mean-field and Curie–Weiss temperatures (S + 1)/S times as large as these classical ones.", "An element's sites are numbered as they come in the structure.", "The remaining notes are on the crystal's structure and ground state.", "In our tests on oxides, the gap in r²SCAN with a U missed measured ones by 0.5 eV on average, and was about as often too wide as too narrow.", "r²SCAN+U can choose the wrong magnetic order, or give one to a crystal that really has none."], "caution": "Some of these results are doubtful; see the notes after them.", "structure": {"cell": {"a": 5.312, "b": 6.116, "c": 6.459, "alpha": 69.85, "beta": 84.89, "gamma": 81.8}, "sites": [["Rb", "2i", 0.238, 0.2035, 0.009], ["K", "2i", 0.2933, 0.5353, 0.3099], ["Fe", "2i", 0.2506, 0.9393, 0.596], ["O", "2i", 0.0054, 0.795, 0.5186], ["O", "2i", 0.2818, 0.7366, 0.8702], ["O", "2i", 0.4834, 0.1291, 0.6182]], "relaxed_in": "r²SCAN+U (U = 2.5 eV on Fe)", "starting_structure": "a calculated one from the Alexandria database"}, "values": {"neel_temperature_K": null, "mean_field_temperature_K": 344, "curie_weiss_temperature_K": -344, "model_keeps_the_order": true, "magnon_bandwidth_meV": 46, "fastest_magnon_speed_km_per_s": 18, "slowest_magnon_speed_km_per_s": 0.43, "mean_spins_with_what_they_induce_μB": {"Fe": 3.9}, "chief_couplings": [{"pair": "Fe–Fe", "distance_Å": 2.91, "neighbours": 1, "spins": "opposed", "J_meV": -46.5}, {"pair": "Fe–Fe", "distance_Å": 2.93, "neighbours": 1, "spins": "opposed", "J_meV": -41.7}, {"pair": "Fe–Fe", "distance_Å": 6.12, "neighbours": 2, "spins": "parallel", "J_meV": -0.05}, {"pair": "Fe–Fe", "distance_Å": 6.12, "neighbours": 1, "spins": "opposed", "J_meV": 0.02}, {"pair": "Fe–Fe", "distance_Å": 6.5, "neighbours": 1, "spins": "opposed", "J_meV": -0.49}]}, "ground_state": {"method": "r²SCAN+U", "program": "dft", "energy_above_hull_meV_per_atom": 17, "magnetic_order": "antiferromagnetic"}, "notes_on_the_results": {"notes": ["In this calculation it is an insulator. The moment on O2 (0.28 μB) counts as induced, and not as a spin. Induced moments are by Hirshfeld's partitioning.", "All of one atom's couplings add up to: Fe +88.8 meV. In such a sum each counts as positive where it favours this order. The model fades them out between 7 and 14 Å, and each sum is of the faded ones, though the chief couplings are given whole. In the model, parallel spins lie 89 meV per spin above this order, with the structure held.", "In the model this order is stable against every small turn, so no spiral, canting or other order lies lower.", "In a classical Monte Carlo (UppASD) it orders at 32 K, against 344 K in mean field. Its couplings of over a twentieth of the strongest join the spins only into chains. The Monte Carlo's figure then rests on what little holds the order together, and on the shape of the sample that was simulated, so it isn't given as a value. Whether and where the real crystal orders would also depend on quantum fluctuations and on the anisotropy, which is left out.", "The response is on a k-mesh of 96 points, with a smearing of 0.05 eV.", "For Cr, Mn, Fe and Ni, r²SCAN's couplings are usually too strong (judging by Alaei et al., arXiv:2504.15764). Classical spins order too low, which partly hides that in the temperature."]}, "run_times": {"this_property": ["r²SCAN single point (12 atoms, 80 k-points, spin-polarised, light settings): 18 s on 16 vCPUs (Intel Xeon).", "r²SCAN single point with exchange couplings (12 atoms, 96 k-points, spin-polarised): 5.4 min on 16 vCPUs (Intel Xeon).", "UppASD, classical Heisenberg Monte Carlo temperature scan with the model's ground state and spin waves (2 spins and 124 couplings per cell, supercells of some thousands of spins): 2.8 min on 2 vCPUs (AMD EPYC).", "Together these used 97 vCPU-minutes."]}}